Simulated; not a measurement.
{"formula": "FeNiAs6", "space_group": "C2/m", "property": "plasma frequency and Fermi velocity", "method": {"name": "r²SCAN", "program": "The DFT code and BoltzTraP2 26.3.1", "known_error": "In our tests on 28 metals, its plasma frequencies missed the measured ones by 13% in the median and were mostly too high, most of all in the magnets Fe and FeSn, at 1.7 and 2.6 times the measured."}, "caution": "Some of these results are doubtful; see the notes after them.", "values": {"plasma_frequency_eV": null, "rms_fermi_velocity_1e5_m_per_s": null, "resistivity_times_mean_free_path_1e-16_ohm_m2": null}, "structure": {"cell": {"a": 11.636, "b": 8.245, "c": 8.238, "beta": 134.9}, "sites": [["Fe", "4e", 0.25, 0.25, 0], ["Ni", "4f", 0.25, 0.25, 0.5], ["As", "4i", 0.152, 0, 0.5029], ["As", "4i", 0.1642, 0, 0.8158], ["As", "8j", 0.0043, 0.3495, 0.6617], ["As", "8j", 0.1502, 0.1573, 0.1463]], "relaxed_in": "r²SCAN", "starting_structure": "a calculated one from the Alexandria database"}, "ground_state": {"method": "r²SCAN", "program": "dft", "energy_above_hull_meV_per_atom": 0, "magnetic_order": "none"}, "notes_on_the_results": {"notes": ["BoltzTraP2 interpolated the bands from 12455 irreducible k-points. The sums over the Fermi surface are at 300 K, without spin–orbit coupling. The plasma frequency is Drude's, unscreened. All electrons are taken to have one mean free path λ, which isn't calculated. Correlations that make electrons heavier are left out. The figures below failed a check, so they are only a guide, and aren't given as values.", "The plasma frequency is 0.41 eV along b, 0.38 at 6° from a and 0.30 at 6° from the normal to the ab plane, with a root mean square of 0.37. The root-mean-square velocity is 2.76 × 10⁵ m/s. On their own k-mesh, these sums have 0.012 states per eV and atom at the Fermi level.", "The resistivity times λ is 870 × 10⁻¹⁶ Ω m² along b, 970 at 5° from a and 1800 at 5° from the normal to the ab plane, with a harmonic mean of 1100. A product of over 999 isn't given as a value, since it is only rough, and the k-mesh's noise can make it far too low.", "With under 0.02 states per eV and atom at the Fermi level the sums are unsure, since the k-meshes may miss or misjudge such small pockets of carriers.", "The remaining notes are on the crystal's structure and ground state.", "The ground state's bands, in r²SCAN, touch or overlap only slightly, and that functional can close a real gap."]}, "run_times": {"this_property": ["r²SCAN single point with band energies, 25 runs (16 atoms, 180 k-points): from 19 s (bands at 78 k-points) to 92 s (bands at 1,133 k-points) on 16 vCPUs, summing to 26 min.", "BoltzTraP2, band interpolation and Boltzmann transport, 4 runs (16 atoms, 4 bands): from 3 s (78 irreducible k-points) to 10 s (1,550 irreducible k-points) on 4 vCPUs (AMD EPYC), summing to 20 s.", "BoltzTraP2, band interpolation and Boltzmann transport, 2 runs (16 atoms, 4 bands): 37 s (4,242 irreducible k-points) and 7.9 min (12,455 irreducible k-points) on 32 vCPUs.", "Together these used 12 vCPU-hours."]}}